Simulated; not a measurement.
{"formula": "NiPd5Pt2", "space_group": "I4/mmm", "property": "electric field gradients and quadrupole couplings", "method": {"name": "r²SCAN", "program": "dft", "known_error": "In our tests on 74 crystals, none a known magnet or with a U, 83 quadrupole couplings lay typically 10% from the measured ones, but small ones can be far off, and in four salts with nearly degenerate d orbitals Fe's Mössbauer splittings were mostly 1.6 to 3 times too large."}, "notes": ["Spin–orbit coupling is left out, which can move the gradients at and beside Pt. In our tests it moved some heavy elements' by next to nothing, and Bi's in Bi₂Se₃ by over half.", "The gradients are those of the magnetic state, whose order, uneven filling of the orbitals or slight distortion can give a site a gradient or an asymmetry that the structure's symmetry forbids.", "The remaining notes are on the crystal's structure and ground state.", "r²SCAN can give a metal moments that are too large, or that the real one lacks, and can choose the wrong order."], "caution": "Some of these results are doubtful; see the notes after them.", "values": {"sites": null}, "structure": {"cell": {"a": 3.873, "c": 15.601}, "sites": [["Ni", "2a", 0, 0, 0], ["Pd", "2b", 0, 0, 0.5], ["Pd", "8g", 0, 0.5, 0.1207], ["Pt", "4e", 0, 0, 0.2513]], "relaxed_in": "r²SCAN", "starting_structure": "a calculated one from the Alexandria database"}, "ground_state": {"method": "r²SCAN", "program": "dft", "energy_above_hull_meV_per_atom": 44, "magnetic_order": "ferromagnetic"}, "notes_on_the_results": {"notes": ["The gradients are for atoms at rest. Vzz is the tensor's principal value of largest size, in 10²¹ V/m², and η its asymmetry. A site's number counts its element's sites in the structure's order. None is given as a value, since a gradient at Pt didn't settle.", "The gradient at Pt didn't settle, since its Vzz of about +0.10 changes by 0.18 on a coarser mesh of k-points.", "Vzz at other sites: Ni +2.47, Pd1 −0.51, Pd2 +0.46.", "At another element's site that isn't called unsure, a coarser mesh of k-points may change the gradient by up to a quarter, or by 0.04 × 10²¹ V/m² where it is small.", "The remaining notes are on the crystal's structure and ground state.", "A distortion to a lower symmetry strains the crystal by up to 0.2% and shifts atoms by up to 0.01 Å, which is averaged out in the structure that is given."]}, "run_times": {"this_property": ["r²SCAN single point with electric field gradients (32 atoms, 245 k-points, spin-polarised, 800 eV cutoff): 86 min on 32 vCPUs (AMD EPYC).", "r²SCAN single point with electric field gradients (32 atoms, 120 k-points, spin-polarised, 800 eV cutoff): 45 min on 16 vCPUs (AMD EPYC).", "Together these used 58 vCPU-hours."]}}